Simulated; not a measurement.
{"formula": "Ra2MoF8", "space_group": "C2/m", "property": "a calculation that gave no result", "of": {"calculation": "magnetocrystalline anisotropy", "settings": {"functional": "r2SCAN", "self-consistent": false}}, "method": {"name": "magnetocrystalline anisotropy, for the crystal as relaxed in r²SCAN+U (U = 2.7 eV on Mo)", "program": "dft"}, "notes": ["The remaining notes are on the crystal's structure and ground state.", "Nearly all the compounds of Ra from which the hull is built are copies of like elements' compounds, so a missing competing phase is likelier than usual.", "The gap in r²SCAN+U may be too narrow, but a U on Mo or W can also open a gap in a crystal that is really a metal.", "r²SCAN+U can choose the wrong magnetic order, or give one to a crystal that really has none."], "caution": "The crystal's structure or ground state is in some doubt; see the notes after the results.", "structure": {"cell": {"a": 11.029, "b": 8.152, "c": 5.082, "beta": 109.08}, "sites": [["Ra", "4i", 0.335, 0, 0.642], ["Mo", "2a", 0, 0, 0], ["F", "4i", 0.1071, 0, 0.7679], ["F", "4i", 0.4113, 0, 0.1946], ["F", "8j", 0.1188, 0.165, 0.2424]], "relaxed_in": "r²SCAN+U (U = 2.7 eV on Mo)", "starting_structure": "a guess, made by putting other elements into another crystal's structure, with its cell estimated from like compounds, by learned potentials and a fit to DFT's volumes"}, "ground_state": {"method": "r²SCAN+U", "program": "dft", "energy_above_hull_meV_per_atom": 40, "magnetic_order": "ferromagnetic", "kind_of_order_is_decided_in_this_method": false}, "notes_on_the_results": {"notes": ["The anisotropy is not settled, since second variation couldn't be solved, and self-consistent runs alone aren't made for an order of so low a symmetry. The finest k-mesh has 75 points, with a smearing of 0.05 eV.", "The remaining notes are on the crystal's structure and ground state.", "Started from a learned potential's guess instead, DFT relaxes the crystal into another form, with space group P-1 and 16.66 Å³ per atom, which is 31 meV per atom lower, and which the energy above the hull doesn't count.", "The magnetic order is undecided, since the lowest states are too close to rank with confidence.", "The gap depends on the order: in r²SCAN+U and on the same k-points, another state, with opposed spins and no net moment, has a gap that is 0.06 eV wider."]}, "run_times": {"this_calculation": ["r²SCAN single point with force-theorem magnetic anisotropy, stopped by an error (11 atoms, 45 k-points, spin-polarised): 36 s on 16 vCPUs (Intel Xeon).", "r²SCAN single point, 2 runs (11 atoms, spin-polarised): 37 s (45 k-points) and 50 s (75 k-points) on 4 vCPUs (Intel Xeon).", "pymatgen, Ewald sums of magnetic dipoles: 2 s on 4 vCPUs (Intel Xeon).", "Together these used 16 vCPU-minutes."]}}